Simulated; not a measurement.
{"formula": "Li2CuNiO4", "space_group": "C2/c", "property": "effective masses", "method": {"name": "r²SCAN+U without spin–orbit coupling or phonons, as the bare bands' conductivity masses, averaged over each edge's carriers at 300 K", "program": "The DFT code and BoltzTraP2 26.3.1", "known_error": "We have no test on magnets, whose masses depend strongly on the functional and the U."}, "notes": ["A carrier's mass is the harmonic mean over directions.", "The distance to the next band is the least at one k-point, among the states within 0.1 eV of the edge.", "The moments are held in their order, which a real crystal may have lost at 300 K. Another order, even of nearly the same energy, can halve or double a heavy mass.", "These masses can depend strongly on the U, and with the same U two codes differed by a quarter in one of our tests. Real carriers in such a crystal may hop as small polarons, which are left out.", "Coordinates of k are in the reciprocal axes of the conventional cell.", "The remaining notes are on the crystal's structure and ground state.", "r²SCAN binds monovalent Cu in oxides too weakly against divalent Cu and the metal, by about 0.1 eV for each Cu atom in our test against measurement. So it makes Cu₂O unstable against CuO and Cu, though the real one is stable.", "In our tests on oxides, the gap in r²SCAN with a U missed measured ones by 0.5 eV on average, and was about as often too wide as too narrow.", "r²SCAN+U can choose the wrong magnetic order, or give one to a crystal that really has none."], "caution": "Some of these results are doubtful; see the notes after them.", "values": {"electron_mass_mₑ": 2.8, "electron_masses_by_direction_mₑ": {"along b": 2.2, "at 7° from [10−1]": 2.5, "at 15° from [101]": 4.7}, "electron_density_of_states_mass_mₑ": 5.3, "effective_density_of_conduction_states_at_300_K_per_cm3": 3.1e+20, "conduction_bottom_at": "near k = (0.11, 0.76, 0.15)", "distance_to_the_next_conduction_band_of_its_spin_eV": 0.01, "hole_mass_mₑ": 1.7, "hole_masses_by_direction_mₑ": {"at 18° from a": 1.2, "at 18° from the normal to the ab plane": 1.7, "along b": 2.8}, "hole_density_of_states_mass_mₑ": 1.9, "effective_density_of_valence_states_at_300_K_per_cm3": 6.8e+19, "valence_top_at": "Γ", "distance_to_the_next_valence_band_of_its_spin_eV": 0.01}, "structure": {"cell": {"a": 8.095, "b": 7.77, "c": 5.938, "beta": 131.25}, "sites": [["Li", "4a", 0, 0, 0], ["Li", "4c", 0.25, 0.25, 0], ["Cu", "4d", 0.25, 0.25, 0.5], ["Ni", "4b", 0, 0.5, 0], ["O", "8f", 0.0493, 0.2611, 0.5512], ["O", "8f", 0.2233, 0.4835, 0.431]], "relaxed_in": "r²SCAN+U (U = 2.4 eV on Ni)", "starting_structure": "a calculated one from the Alexandria database"}, "ground_state": {"method": "r²SCAN+U", "program": "dft", "energy_above_hull_meV_per_atom": 38, "magnetic_order": "antiferromagnetic", "kind_of_order_is_decided_in_this_method": false}, "notes_on_the_results": {"notes": ["HSE06 puts the conduction bottom at zone-boundary point k = (0, 1, 0), so the electrons' masses may differ from these.", "The gap of these bands, 0.59 eV, is well under HSE06's, 1.96, but HSE06 can overstate the gaps of such compounds, so either may be the nearer.", "The real crystal may be a metal, without these band edges.", "The remaining notes are on the crystal's structure and ground state.", "Another structure of this formula, one from the Materials Project in space group C2/c too, with much the same sites but 4% smaller in volume, lies 19 meV per atom below the crystal.", "The magnetic order is undecided, since the lowest states are too close to rank with confidence.", "The gap depends on the order: in r²SCAN+U and on the same k-points, another state, with a net moment of 1.0 μB per formula unit, has a gap that is 0.20 eV narrower."]}, "run_times": {"this_property": ["r²SCAN+U single point with band energies, 6 runs (16 atoms, 294 k-points, spin-polarised): from 19 s (bands at 1 k-point) to 55 s (bands at 197 k-points) on 16 vCPUs (Intel Xeon), summing to 4.0 min.", "BoltzTraP2, band interpolation and Boltzmann transport (16 atoms, 12 bands, 724 irreducible k-points): 19 s on 4 vCPUs (AMD EPYC).", "Together these used 66 vCPU-minutes."]}}